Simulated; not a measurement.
{"formula": "AgBr5", "space_group": "P2_1/m", "property": "spin–orbit splittings at the band edges", "method": {"name": "r²SCAN with spin–orbit coupling", "program": "dft", "known_error": "In our tests on 11 semiconductors with no atom heavier than tellurium, r²SCAN's split-off energies were typically 5% under the measured ones (in Carrier and Wei, arXiv:cond-mat/0403409), while its gaps are usually too narrow, and its spin splittings have had only one test against measurement (Sakano et al., arXiv:1205.3005)."}, "notes": ["The bands, and so the gap, were made self-consistent with spin–orbit coupling, with no atom moved.", "The crystal has an inversion, which with time reversal keeps every level twofold, so no band's spins are split.", "Coordinates of k are in the reciprocal axes of the conventional cell.", "The remaining notes are on the crystal's structure and ground state.", "r²SCAN+rVV10 puts Cu's and Ag's filled d levels too high, so such a compound's gap is typically 1 to 2 eV too narrow, and can close."], "values": {"r²SCAN_gap_without_the_coupling_eV": 1.63, "r²SCAN_gap_with_the_coupling_eV": 1.6, "valence_top_at": "zone-boundary point k = (0.5, 0, −0.5)", "conduction_bottom_at": "near k = (0, 0.38, 0)", "valence_spin_splitting_meV": 0, "valence_spin_splitting_coefficient_α_eV_Å": 0, "conduction_spin_splitting_meV": 0, "conduction_spin_splitting_coefficient_α_eV_Å": 0}, "structure": {"cell": {"a": 5.711, "b": 11.671, "c": 6.341, "beta": 103.83}, "sites": [["Ag", "2e", 0.2092, 0.25, 0.1291], ["Br", "2e", 0.663, 0.25, 0.2941], ["Br", "4f", 0.1068, 0.5743, 0.9187], ["Br", "4f", 0.274, 0.1505, 0.6734]], "relaxed_in": "r²SCAN+rVV10", "starting_structure": "a calculated one from the Alexandria database"}, "ground_state": {"method": "r²SCAN+rVV10", "program": "dft", "energy_above_hull_meV_per_atom": 126, "magnetic_order": "none"}, "notes_on_the_results": {"notes": ["Without the coupling, neither edge is a threefold level that lies clear of the other bands, so no split-off energy is given."]}, "run_times": {"this_property": ["r²SCAN single point, 2 runs (12 atoms): 9 s (20 k-points) and 26 s (100 k-points) on 4 vCPUs (Intel Xeon).", "r²SCAN single point with band energies (12 atoms, 20 k-points, bands at 77 k-points): 11 s on 16 vCPUs (Intel Xeon).", "r²SCAN single point with band energies, 2 runs (12 atoms, 20 k-points): 12 s (bands at 10 k-points) and 23 s (bands at 32 k-points) on 4 vCPUs (Intel Xeon).", "r²SCAN+SOC single point with band energies (12 atoms, 20 k-points, with a search for the band edges over many further k-points): 14 s on 16 vCPUs (Intel Xeon).", "Together these used 11 vCPU-minutes."]}}